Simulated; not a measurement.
{"formula": "Al2SbAs", "space_group": "P-4m2", "property": "point defect", "of": {"defect": "As on Sb's site"}, "method": {"name": "r²SCAN+rVV10 supercell at one k-point, searched from several starting structures in PBEsol, corrected for its size, and set against HSE06's band edges, with the energies of the states that are stable or nearly so from a larger supercell of 96 atoms", "program": "VASP 6.6.1, with our DFT code for the band edges and the permittivity, and pydefect 0.10.1 for the correction", "known_error": "This sort of defect wasn't checked systematically, but donors' levels deeper than 0.1 eV were 0.4 eV from measured ones on average, and anion vacancies' 0.6 eV; formation energies were 0.5 eV off for Schottky and Frenkel pairs, nearly all in halides, and a like calculation of neutral oxygen vacancies was 0.8 eV off; those tests had no larger supercell."}, "notes": ["Charges from +2 to −2 were calculated, in a supercell of 48 atoms whose images lie 11.1 Å apart. There, at one mean-value k-point, away from Γ, VASP relaxed 14 defect structures with PBEsol, and then, with r²SCAN+rVV10, the best at each charge that the defect held. A relaxation stops, often at its first step in the second functional, once it is predicted to gain under 4 meV more in the first or 8 meV in the second, and that gain is counted. One that runs out of steps may have up to 50 meV left. The size correction (after Kumagai and Oba) uses a static permittivity of 11.0 to 11.2 by axis.", "An electron that might trap itself beside it wasn't sought. Only the nearest neighbours are listed, so longer bonds may be left out.", "The remaining notes are on the crystal's structure and ground state.", "Without spin–orbit coupling, a narrow gap in r²SCAN+rVV10 of a compound of Sb, Te, Hg or Tl can be too wide as well as too narrow.", "With spin–orbit coupling a gap in r²SCAN+rVV10 is usually too narrow, so it needn't be nearer the real one than the gap without."], "caution": "Some of these results are doubtful; see the notes after them.", "values": {"host_band_gap_eV": 1.33, "stable_charges": [0], "transition_levels": [], "formation_energy_with_fermi_level_at_valence_band_top_eV": {"0": -0.12}, "formation_energy_with_fermi_level_in_mid_gap_eV": -0.12, "growth_for_these_energies": {"favours_the_defect": "most", "chemical_potentials_from_elements_at_0_K_eV": {"As": -0.74, "Sb": 0.0}, "in_equilibrium_with": ["the phases into which the crystal would decompose, in its place", "solid AlAs from the Materials Project"]}}, "structure": {"cell": {"a": 4.177, "c": 5.92}, "sites": [["Al", "2g", 0, 0.5, 0.2692], ["Sb", "1a", 0, 0, 0], ["As", "1c", 0.5, 0.5, 0.5]], "relaxed_in": "r²SCAN+rVV10", "starting_structure": "an ordered model of a disordered alloy, made by putting other elements into a structure from the Materials Project or the Crystallography Open Database and relaxing it with the learned potential PET-OMat"}, "ground_state": {"method": "r²SCAN+rVV10", "program": "our DFT code", "energy_above_hull_meV_per_atom": 37, "magnetic_order": "none"}, "repeats": [{"of": "the study of a defect", "report": ["With r²SCAN+rVV10, our DFT code recomputed the charge states that are stable or nearly so, on VASP's structures, with its own PAW files and elemental energies. The conditions of growth, the permittivity and HSE06's shift of the band edges weren't recomputed. Our DFT code's orbitals weren't examined, so VASP's runs decide which states count, and which of them move with a band edge. The larger supercell wasn't repeated, so our DFT code's energies are the first one's, with the changes that VASP found in the larger. VASP's values are in brackets. Counting from the valence-band top, it has no level in the gap. The defect's formation energy in mid-gap is −0.04 eV (−0.12 eV).", "VASP finds no donor level, and the states that our DFT code repeated give none. VASP finds no acceptor level, and the states that our DFT code repeated give none."], "run_times": {"this_calculation": ["Our DFT code, r²SCAN+rVV10 single point, 2 runs (48 atoms, 1 k-point): 16 to 19 s each on 4 vCPUs (AMD EPYC).", "Our DFT code, r²SCAN+rVV10 single point with band energies, 2 runs (4 atoms, 245 k-points): 6 s (bands at 4 k-points) and 8 s (bands at 26 k-points) on 4 vCPUs (AMD EPYC).", "Together these used 3.3 vCPU-minutes."]}}], "notes_on_the_results": {"notes": ["Its formation energy is below zero at every Fermi level, so either the crystal takes up this defect in bulk, or a competing phase that would limit it isn't listed.", "Aligned by the mean electrostatic potential, HSE06's valence-band top lies 0.22 eV below r²SCAN+rVV10's, and its conduction-band bottom 0.09 eV above r²SCAN+rVV10's, whose gap is 1.02 eV with the supercell's settings. These values leave out spin–orbit coupling, which narrows the ground state's gap by 0.17 eV. Unless it is said below, a deep level stays put while those edges move, so its depth changes by that edge's shift.", "With r²SCAN+rVV10, VASP also relaxed the states that are stable or nearly so in a larger supercell, of 96 atoms whose images lie 14.5 Å apart, and corrected them likewise. That changed their energies by 0.00 eV at 0. The results include those changes, while the structures and any other state's energy are the first cell's. Counting from the valence-band top, the first cell alone gave no level in the gap.", "The defect is neutral at every Fermi level, with no level in the gap.", "At a charge of 0, it has 4 Al at 2.48 Å, where Sb had 4 Al at 2.63 Å.", "These energies put the crystal 37 meV per atom above its competing phases of other formulas, so it is taken as level with them, which narrows the chemical potentials' range or fixes them."]}, "run_times": {"this_property": ["Our DFT code, r²SCAN single point, 2 runs (4 atoms): 5 s (96 k-points) and 9 s (392 k-points) on 4 vCPUs (AMD EPYC).", "Our DFT code, r²SCAN single point with band energies, 3 runs (4 atoms): from 5 s (96 k-points, bands at 78 k-points) to 5 s (245 k-points, bands at 4 k-points) on 4 vCPUs (AMD EPYC), summing to 15 s.", "Our DFT code, HSE06 single point with band energies (4 atoms, 245 k-points, bands at 4 k-points): 29 s on 16 vCPUs (AMD EPYC).", "Our DFT code, r²SCAN DFPT Γ-point phonons, permittivity and Born charges with their ground state (4 atoms, 216 k-points, 1,000-point k-mesh for the density and further k-points of its own for the field's response): 54 s on 4 vCPUs (AMD EPYC).", "pydefect, finite-size charge corrections, 14 runs: 2 to 3 s each on 4 vCPUs, summing to 33 s.", "Its runs, timed or not, include those on the perfect crystal, and any on an element, but not those behind its hull of competing phases."]}}